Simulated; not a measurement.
{"series": "on α-cristobalite SiO₂(101) with 4.9 single silanols per nm²: first MMe₃ binds at O–H and loses Me as CH₄; and in this step H₂O₂ puts one oxygen into the grafted atom's bond to Me", "what_changes": "the central atom M", "about": "These values are gathered from the members' own records, and the series may have further members that aren't given here. A pair of members is compared in the methods that have both. The methods disagree on it if two put it in opposite orders, each by more than any stated margin, and it's otherwise too close to tell if one is within that margin. Signs are counted likewise. A percentage is null where the mean size is within the margin. Agreement between methods doesn't show that they're right.", "quantities": [{"quantity": "the barrier from the lowest earlier minimum on the surface to the saddle, in eV", "methods_and_checks": [{"for": ["Al", "In"], "about": "Plane-wave PAW DFT on slabs in VASP 6.6.1, with no zero-point terms. A learned potential proposed the structures, r²SCAN+rVV10 converged them, and any other method is a single point on those. This sort of step hasn't been checked against measurements. Where 17 of our saddles' energies from the gas were set against experiments, mostly for small molecules on silicon and metals, r²SCAN+rVV10 was off by 0.38 eV on average (70% of their mean size), and too low in 16. On the same structures the error was 0.30 eV (55%) in rev-vdW-DF2, 0.28 eV (51%) in RPBE. These checks, and any counts of repeated searches, are from calculations in our DFT code, another code. On our DFT code's structures for 81 cases, VASP's barriers and energies differed from that code's by a mean 0.016 eV in r²SCAN+rVV10 (1.4% of their mean size), by 0.009 eV or less in HSE06-D3(BJ) and RPBE (under 1%), and by 0.031 eV in rev-vdW-DF2 (3%). In the 38 quickest of 64 cases that were repeated whole, r²SCAN+rVV10's values differed by a median 0.013 eV (1%). But three of those searches ended with another path or site, and had values up to fourfold, or 1.5 eV, apart. RPBE has no dispersion term, so can put a state that dispersion binds, as it does a large adsorbed molecule, far too high. The methods' agreement is therefore also counted without it. A value “on a cluster” is a hybrid's on the slab, corrected to the named method on a cluster that is cut from it, and so isn't independent of that hybrid's."}, {"for": ["Ga"], "about": "Plane-wave PAW DFT on slabs in VASP 6.6.1, with no zero-point terms. A learned potential proposed the structures, r²SCAN+rVV10 converged them, and any other method is a single point on those. This sort of step hasn't been checked against measurements. Where 17 of our saddles' energies from the gas were set against experiments, mostly for small molecules on silicon and metals, r²SCAN+rVV10 was off by 0.38 eV on average (70% of their mean size), and too low in 16. On the same structures the error was 0.30 eV (55%) in rev-vdW-DF2, 0.28 eV (51%) in RPBE. These checks, and any counts of repeated searches, are from calculations in our DFT code, another code. On our DFT code's structures for 81 cases, VASP's barriers and energies differed from that code's by a mean 0.016 eV in r²SCAN+rVV10 (1.4% of their mean size), by 0.009 eV or less in HSE06-D3(BJ) and RPBE (under 1%), and by 0.031 eV in rev-vdW-DF2 (3%). In the 38 quickest of 64 cases that were repeated whole, r²SCAN+rVV10's values differed by a median 0.013 eV (1%). But three of those searches ended with another path or site, and had values up to fourfold, or 1.5 eV, apart. RPBE has no dispersion term, so can put a state that dispersion binds, as it does a large adsorbed molecule, far too high. The methods' agreement is therefore also counted without it."}], "agreement": {"margin": 0.03, "all methods but RPBE and CCSD(T) on a cluster and ωB97M-V on a cluster": {"on_each_pair's_order": {"agree": 2, "disagree": 0, "too_close_to_tell": 1}}, "all methods": {"on_each_pair's_order": {"agree": 2, "disagree": 0, "too_close_to_tell": 1}}, "HSE06-D3(BJ) against r²SCAN+rVV10": {"on_each_pair's_order": {"agree": 2, "disagree": 0, "too_close_to_tell": 1}, "mean_difference": 0.383, "mean_absolute_difference_as_percent_of_the_mean_size": 42.3}, "rev-vdW-DF2 against r²SCAN+rVV10": {"on_each_pair's_order": {"agree": 2, "disagree": 0, "too_close_to_tell": 1}, "mean_difference": -0.187, "mean_absolute_difference_as_percent_of_the_mean_size": 20.6}, "RPBE against r²SCAN+rVV10": {"on_each_pair's_order": {"agree": 2, "disagree": 0, "too_close_to_tell": 1}, "mean_difference": -0.283, "mean_absolute_difference_as_percent_of_the_mean_size": 31.2}}}, {"quantity": "the largest rise on the whole way from the reactants to the products, any desorption included, in eV"}, {"quantity": "the saddle's energy from the gas, in eV", "methods_and_checks": [{"for": ["Al", "In"], "about": "Plane-wave PAW DFT on slabs in VASP 6.6.1, with no zero-point terms. A learned potential proposed the structures, r²SCAN+rVV10 converged them, and any other method is a single point on those. This sort of step hasn't been checked against measurements. Where 17 of our saddles' energies from the gas were set against experiments, mostly for small molecules on silicon and metals, r²SCAN+rVV10 was off by 0.38 eV on average (70% of their mean size), and too low in 16. On the same structures the error was 0.30 eV (55%) in rev-vdW-DF2, 0.28 eV (51%) in RPBE. These checks, and any counts of repeated searches, are from calculations in our DFT code, another code. On our DFT code's structures for 81 cases, VASP's barriers and energies differed from that code's by a mean 0.016 eV in r²SCAN+rVV10 (1.4% of their mean size), by 0.009 eV or less in HSE06-D3(BJ) and RPBE (under 1%), and by 0.031 eV in rev-vdW-DF2 (3%). In the 38 quickest of 64 cases that were repeated whole, r²SCAN+rVV10's values differed by a median 0.013 eV (1%). But three of those searches ended with another path or site, and had values up to fourfold, or 1.5 eV, apart. RPBE has no dispersion term, so can put a state that dispersion binds, as it does a large adsorbed molecule, far too high. The methods' agreement is therefore also counted without it. A value “on a cluster” is a hybrid's on the slab, corrected to the named method on a cluster that is cut from it, and so isn't independent of that hybrid's."}, {"for": ["Ga"], "about": "Plane-wave PAW DFT on slabs in VASP 6.6.1, with no zero-point terms. A learned potential proposed the structures, r²SCAN+rVV10 converged them, and any other method is a single point on those. This sort of step hasn't been checked against measurements. Where 17 of our saddles' energies from the gas were set against experiments, mostly for small molecules on silicon and metals, r²SCAN+rVV10 was off by 0.38 eV on average (70% of their mean size), and too low in 16. On the same structures the error was 0.30 eV (55%) in rev-vdW-DF2, 0.28 eV (51%) in RPBE. These checks, and any counts of repeated searches, are from calculations in our DFT code, another code. On our DFT code's structures for 81 cases, VASP's barriers and energies differed from that code's by a mean 0.016 eV in r²SCAN+rVV10 (1.4% of their mean size), by 0.009 eV or less in HSE06-D3(BJ) and RPBE (under 1%), and by 0.031 eV in rev-vdW-DF2 (3%). In the 38 quickest of 64 cases that were repeated whole, r²SCAN+rVV10's values differed by a median 0.013 eV (1%). But three of those searches ended with another path or site, and had values up to fourfold, or 1.5 eV, apart. RPBE has no dispersion term, so can put a state that dispersion binds, as it does a large adsorbed molecule, far too high. The methods' agreement is therefore also counted without it."}], "agreement": {"margin": 0.03, "all methods but RPBE and CCSD(T) on a cluster and ωB97M-V on a cluster": {"on_each_pair's_order": {"agree": 2, "disagree": 1}}, "all methods": {"on_each_pair's_order": {"agree": 2, "disagree": 1}}, "HSE06-D3(BJ) against r²SCAN+rVV10": {"on_each_pair's_order": {"agree": 2, "disagree": 0, "too_close_to_tell": 1}, "mean_difference": 0.48, "mean_absolute_difference_as_percent_of_the_mean_size": 320.0}, "rev-vdW-DF2 against r²SCAN+rVV10": {"on_each_pair's_order": {"agree": 2, "disagree": 1}, "mean_difference": -0.0833, "mean_absolute_difference_as_percent_of_the_mean_size": 64.4}, "RPBE against r²SCAN+rVV10": {"on_each_pair's_order": {"agree": 2, "disagree": 1}, "mean_difference": 0.25, "mean_absolute_difference_as_percent_of_the_mean_size": 166.7}}}, {"quantity": "the adsorption energy, in eV", "methods_and_checks": [{"for": ["Al", "In"], "about": "Plane-wave PAW DFT on slabs in VASP 6.6.1, with no zero-point terms. A learned potential proposed the structures, r²SCAN+rVV10 converged them, and any other method is a single point on those. This sort of step hasn't been checked against measurements. Where 17 of our saddles' energies from the gas were set against experiments, mostly for small molecules on silicon and metals, r²SCAN+rVV10 was off by 0.38 eV on average (70% of their mean size), and too low in 16. On the same structures the error was 0.30 eV (55%) in rev-vdW-DF2, 0.28 eV (51%) in RPBE. These checks, and any counts of repeated searches, are from calculations in our DFT code, another code. On our DFT code's structures for 81 cases, VASP's barriers and energies differed from that code's by a mean 0.016 eV in r²SCAN+rVV10 (1.4% of their mean size), by 0.009 eV or less in HSE06-D3(BJ) and RPBE (under 1%), and by 0.031 eV in rev-vdW-DF2 (3%). In the 38 quickest of 64 cases that were repeated whole, r²SCAN+rVV10's values differed by a median 0.013 eV (1%). But three of those searches ended with another path or site, and had values up to fourfold, or 1.5 eV, apart. RPBE has no dispersion term, so can put a state that dispersion binds, as it does a large adsorbed molecule, far too high. The methods' agreement is therefore also counted without it. A value “on a cluster” is a hybrid's on the slab, corrected to the named method on a cluster that is cut from it, and so isn't independent of that hybrid's."}, {"for": ["Ga"], "about": "Plane-wave PAW DFT on slabs in VASP 6.6.1, with no zero-point terms. A learned potential proposed the structures, r²SCAN+rVV10 converged them, and any other method is a single point on those. This sort of step hasn't been checked against measurements. Where 17 of our saddles' energies from the gas were set against experiments, mostly for small molecules on silicon and metals, r²SCAN+rVV10 was off by 0.38 eV on average (70% of their mean size), and too low in 16. On the same structures the error was 0.30 eV (55%) in rev-vdW-DF2, 0.28 eV (51%) in RPBE. These checks, and any counts of repeated searches, are from calculations in our DFT code, another code. On our DFT code's structures for 81 cases, VASP's barriers and energies differed from that code's by a mean 0.016 eV in r²SCAN+rVV10 (1.4% of their mean size), by 0.009 eV or less in HSE06-D3(BJ) and RPBE (under 1%), and by 0.031 eV in rev-vdW-DF2 (3%). In the 38 quickest of 64 cases that were repeated whole, r²SCAN+rVV10's values differed by a median 0.013 eV (1%). But three of those searches ended with another path or site, and had values up to fourfold, or 1.5 eV, apart. RPBE has no dispersion term, so can put a state that dispersion binds, as it does a large adsorbed molecule, far too high. The methods' agreement is therefore also counted without it."}], "agreement": {"margin": 0.03, "all methods but CCSD(T) on a cluster and RPBE and ωB97M-V on a cluster": {"on_each_pair's_order": {"agree": 0, "disagree": 0, "too_close_to_tell": 3}}, "all methods": {"on_each_pair's_order": {"agree": 0, "disagree": 1, "too_close_to_tell": 2}}, "HSE06-D3(BJ) against r²SCAN+rVV10": {"on_each_pair's_order": {"agree": 0, "disagree": 0, "too_close_to_tell": 3}, "mean_difference": 0.0967, "mean_absolute_difference_as_percent_of_the_mean_size": 10.7}, "rev-vdW-DF2 against r²SCAN+rVV10": {"on_each_pair's_order": {"agree": 0, "disagree": 0, "too_close_to_tell": 3}, "mean_difference": 0.0967, "mean_absolute_difference_as_percent_of_the_mean_size": 10.7}, "RPBE against r²SCAN+rVV10": {"on_each_pair's_order": {"agree": 0, "disagree": 1, "too_close_to_tell": 2}, "mean_difference": 0.533, "mean_absolute_difference_as_percent_of_the_mean_size": 59.0}, "CCSD(T) on a cluster against r²SCAN+rVV10": {"on_each_pair's_order": {"agree": 1, "disagree": 0}, "mean_difference": 0.11, "mean_absolute_difference_as_percent_of_the_mean_size": 12.0}, "ωB97M-V on a cluster against r²SCAN+rVV10": {"on_each_pair's_order": {"agree": 1, "disagree": 0}, "mean_difference": 0.105, "mean_absolute_difference_as_percent_of_the_mean_size": 11.4}}}, {"quantity": "the reaction energy, in eV", "methods_and_checks": [{"for": ["Al", "In"], "about": "Plane-wave PAW DFT on slabs in VASP 6.6.1, with no zero-point terms. A learned potential proposed the structures, r²SCAN+rVV10 converged them, and any other method is a single point on those. This sort of step hasn't been checked against measurements. Where 17 of our saddles' energies from the gas were set against experiments, mostly for small molecules on silicon and metals, r²SCAN+rVV10 was off by 0.38 eV on average (70% of their mean size), and too low in 16. On the same structures the error was 0.30 eV (55%) in rev-vdW-DF2, 0.28 eV (51%) in RPBE. These checks, and any counts of repeated searches, are from calculations in our DFT code, another code. On our DFT code's structures for 81 cases, VASP's barriers and energies differed from that code's by a mean 0.016 eV in r²SCAN+rVV10 (1.4% of their mean size), by 0.009 eV or less in HSE06-D3(BJ) and RPBE (under 1%), and by 0.031 eV in rev-vdW-DF2 (3%). In the 38 quickest of 64 cases that were repeated whole, r²SCAN+rVV10's values differed by a median 0.013 eV (1%). But three of those searches ended with another path or site, and had values up to fourfold, or 1.5 eV, apart. RPBE has no dispersion term, so can put a state that dispersion binds, as it does a large adsorbed molecule, far too high. The methods' agreement is therefore also counted without it. A value “on a cluster” is a hybrid's on the slab, corrected to the named method on a cluster that is cut from it, and so isn't independent of that hybrid's."}, {"for": ["Ga"], "about": "Plane-wave PAW DFT on slabs in VASP 6.6.1, with no zero-point terms. A learned potential proposed the structures, r²SCAN+rVV10 converged them, and any other method is a single point on those. This sort of step hasn't been checked against measurements. Where 17 of our saddles' energies from the gas were set against experiments, mostly for small molecules on silicon and metals, r²SCAN+rVV10 was off by 0.38 eV on average (70% of their mean size), and too low in 16. On the same structures the error was 0.30 eV (55%) in rev-vdW-DF2, 0.28 eV (51%) in RPBE. These checks, and any counts of repeated searches, are from calculations in our DFT code, another code. On our DFT code's structures for 81 cases, VASP's barriers and energies differed from that code's by a mean 0.016 eV in r²SCAN+rVV10 (1.4% of their mean size), by 0.009 eV or less in HSE06-D3(BJ) and RPBE (under 1%), and by 0.031 eV in rev-vdW-DF2 (3%). In the 38 quickest of 64 cases that were repeated whole, r²SCAN+rVV10's values differed by a median 0.013 eV (1%). But three of those searches ended with another path or site, and had values up to fourfold, or 1.5 eV, apart. RPBE has no dispersion term, so can put a state that dispersion binds, as it does a large adsorbed molecule, far too high. The methods' agreement is therefore also counted without it."}], "agreement": {"margin": 0.03, "all methods but CCSD(T) on a cluster and RPBE and ωB97M-V on a cluster": {"on_each_pair's_order": {"agree": 3, "disagree": 0}}, "all methods": {"on_each_pair's_order": {"agree": 3, "disagree": 0}}, "HSE06-D3(BJ) against r²SCAN+rVV10": {"on_each_pair's_order": {"agree": 3, "disagree": 0}, "mean_difference": 0.0233, "mean_absolute_difference_as_percent_of_the_mean_size": 0.6}, "rev-vdW-DF2 against r²SCAN+rVV10": {"on_each_pair's_order": {"agree": 3, "disagree": 0}, "mean_difference": 0.14, "mean_absolute_difference_as_percent_of_the_mean_size": 3.8}, "RPBE against r²SCAN+rVV10": {"on_each_pair's_order": {"agree": 3, "disagree": 0}, "mean_difference": 0.333, "mean_absolute_difference_as_percent_of_the_mean_size": 8.9}}}]}